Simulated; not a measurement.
{"formula": "NaLiSr2Br6", "space_group": "R3", "property": "effective masses", "method": {"name": "r²SCAN+rVV10 without spin–orbit coupling or phonons, as the bare bands' conductivity masses, averaged over each edge's carriers at 300 K", "program": "The DFT code and BoltzTraP2 26.3.1", "known_error": "We have no test on bands as narrow as its holes', whose masses depend strongly on the functional, and whose real carriers often hop as small polarons, while in our tests the electrons' masses of 12 semiconductors were 8% off HSE06's."}, "notes": ["A carrier's mass is the harmonic mean over directions.", "The distance to the next band is the least at one k-point, among the states within 0.1 eV of the edge.", "The remaining notes are on the crystal's structure and ground state.", "The gap of a halide in r²SCAN+rVV10 is typically 25 to 35% too narrow, by our tests."], "structure": {"cell": {"a": 7.382, "c": 19.726}, "sites": [["Na", "3a", 0, 0, 0], ["Li", "3a", 0, 0, 0.4992], ["Sr", "3a", 0, 0, 0.2996], ["Sr", "3a", 0, 0, 0.8014], ["Br", "9b", 0.042, 0.3332, 0.571], ["Br", "9b", 0.0509, 0.6968, 0.0748]], "relaxed_in": "r²SCAN+rVV10", "starting_structure": "a calculated one from the Alexandria database"}, "values": {"electron_mass_mₑ": 0.36, "electron_masses_by_direction_mₑ": {"in the ab plane": 0.35, "along c": 0.37}, "electron_density_of_states_mass_mₑ": 0.35, "effective_density_of_conduction_states_at_300_K_per_cm3": 5.2e+18, "conduction_bottom_at": "Γ", "distance_to_the_next_conduction_band_eV": 1.26, "hole_mass_mₑ": 3.9, "hole_masses_by_direction_mₑ": {"in the ab plane": 7.5, "along c": 2.0}, "hole_density_of_states_mass_mₑ": 3.8, "effective_density_of_valence_states_at_300_K_per_cm3": 1.9e+20, "valence_top_at": "Γ", "distance_to_the_next_valence_band_eV": 0.0}, "ground_state": {"method": "r²SCAN+rVV10", "program": "dft", "energy_above_hull_meV_per_atom": 47, "magnetic_order": "none"}, "run_times": {"this_property": ["r²SCAN+rVV10 single point with band energies, 2 runs (10 atoms, 3×3×3 k-mesh): 7 s (bands at 3 k-points) and 11 s (bands at 40 k-points) on 4 vCPUs.", "r²SCAN+rVV10 single point with band energies, 4 runs (10 atoms, 3×3×3 k-mesh): from 10 s (bands at 229 k-points) to 22 s (bands at 320 k-points) on 16 vCPUs (Intel Xeon), summing to 57 s.", "BoltzTraP2, band interpolation and Boltzmann transport (10 atoms, 8 bands, 336 irreducible k-points): 22 s on 4 vCPUs (AMD EPYC).", "Together these used 18 vCPU-minutes."]}}